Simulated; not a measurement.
{"formula": "Mo3Sb7", "space_group": "Im-3m", "property": "electron–phonon coupling and superconductivity", "method": {"name": "Harmonic phonons and their coupling to the electrons by linear response in PBEsol, with spin–orbit coupling, and then the isotropic Eliashberg equations, with an assumed μ* of 0.13, the conventional value (arXiv:cond-mat/9604124), which we take at the phonons' root mean square energy", "program": "dft", "known_error": "In our tests on 11 heavy superconductors it gave 0.4 to 3.4 times the measured transition temperatures, and typically 0.8 times."}, "notes": ["The mesh of phonons stands for a supercell 17 Å wide. The electrons' smearing of 0.4 eV, with which the phonons were calculated, can hide a weak charge-density wave. For the sums over the Fermi surface, the phonons and their coupling were interpolated onto a much denser mesh.", "Our own script gets the gap at 0 K, which is Δ and not 2Δ, from the isotropic transition by Mitrović's fit, the coherence length from that gap, and the penetration depth from λ and the plasma energy, as means over directions for a crystal without defects.", "It's in PBEsol since we don't run r²SCAN's linear response with spin–orbit coupling."], "caution": "Some of these results are doubtful; see the notes after them.", "structure": {"cell": {"a": 9.62}, "sites": [["Mo", "12e", 0.342, 0, 0], ["Sb", "12d", 0.25, 0, 0.5], ["Sb", "16f", 0.1607, 0.1607, 0.1607]], "relaxed_in": "r²SCAN", "starting_structure": "a calculated one from the Materials Project"}, "values": {"electron_phonon_coupling_lambda": 0.89, "lambda_by_the_element_that_moves": {"Mo": 0.18, "Sb": 0.71}, "three_lowest_branches_share_of_lambda_percent": 10, "most_strongly_coupled_share_of_the_zone_that_gives_half_of_lambda_percent": 48, "superconducting_temperature_K": 7.5, "superconducting_temperature_at_other_mu_star_K": {"0.10": 9.3, "0.16": 5.9}, "superconducting_temperature_anisotropic_K": 8.0, "superconducting_temperature_by_mcmillans_formula_K": 7.8, "superconducting_temperature_by_allen_and_dynes_formula_K": 8.1, "superconducting_gap_meV": 1.2, "gap_spread_percent": 14, "london_penetration_depth_nm": 140, "coherence_length_nm": 17, "sommerfeld_coefficient_with_phonon_enhancement_mJ_per_K2_per_mol_of_formula_units": 44, "states_of_both_spins_at_fermi_level_per_eV_per_atom": 0.99, "plasma_energy_eV": 2.0, "root_mean_square_fermi_speed_1e6_m_per_s": 0.18, "coupling_weighted_logarithmic_mean_phonon_energy_meV": 14, "coupling_weighted_root_mean_square_phonon_energy_meV": 16, "lambda_times_mean_square_phonon_energy_meV2": 240, "phonon_energy_below_which_half_of_lambda_lies_meV": 14, "highest_phonon_energy_meV": 31}, "measured": ["The measured superconducting critical temperature is 2.35 K, in the slightly tetragonal phase below 53 K, by heat capacity, on a single crystal (Yan et al., arXiv:1303.1106, 2013).", "The measured Sommerfeld coefficient is 31.8 mJ/K² per mole of formula units, in the slightly tetragonal phase below 53 K, from 2.8 to 7.7 K, by heat capacity, on a single crystal (Yan et al., arXiv:1303.1106, 2013).", "A measured coefficient includes the enhancement of the electrons' mass by phonons and by spin fluctuations.", "Measured: Sommerfeld coefficient 3.18 mJ/(K² mol of atoms) (in the slightly tetragonal phase below 53 K, from 2.8 to 7.7 K, by heat capacity, on a single crystal).", "Measured: electron–phonon coupling constant 0.57 (polycrystal, by McMillan's formula, McMillan equation).", "Measured: superconducting temperature 2.3 K."], "ground_state": {"method": "r²SCAN", "program": "dft", "energy_above_hull_meV_per_atom": 1, "magnetic_order": "none"}, "notes_on_the_results": {"notes": ["The values aren't for the structure given, but for the one to which it relaxes again in PBEsol without spin–orbit coupling, where its volume is 2.5% smaller.", "The density of states is averaged over much less than 0.1 eV, and a mean over that range differs from it.", "The anisotropic transition temperature is from equations that let the gap vary over the Fermi surface, and follow the density of states away from the Fermi level. At a quarter of that temperature, the middle 90% of the states at the Fermi level have gaps of 1.23 to 1.42 meV, a spread of 14% of their mean.", "With an eighth of the points on the mesh for the Fermi surface, λ comes out within 1%, and the transition 0.2 K lower. The density of states on the mesh for the Fermi surface is 4% above the converged one, so λ is probably about as much too high. The figure that is given for the states at the Fermi level is the converged one, and not the mesh's. The phonons' own mesh wasn't refined."]}, "run_times": {"this_property": ["PBEsol single point, 2 runs (20 atoms): 6 s (3×3×3 k-mesh) and 12 s (6×6×6 k-mesh) on 4 vCPUs (AMD EPYC).", "PBEsol relaxation (20 atoms, 5×5×5 k-mesh, 5 steps): 8 s on 16 vCPUs (AMD EPYC).", "PBEsol+SOC DFPT electron–phonon coupling with its ground state, Boltzmann resistivity and Eliashberg equations (20 atoms, 4×4×4 k-mesh, 2×2×2 q-mesh, 10×10×10 fine k- and q-mesh): 88 min on 60 vCPUs (Intel Xeon).", "Together these used 88 vCPU-hours."]}}